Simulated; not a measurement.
{"formula": "ScCo6P4", "space_group": "P-6m2", "property": "electric field gradients and quadrupole couplings", "method": {"name": "r²SCAN", "program": "dft", "known_error": "These runs use the DFT code's usual PAW data, as the ground state did."}, "notes": ["The gradients are for atoms at rest. Vzz is the tensor's principal value of largest size. A coupling is the size of eQVzz/h, for the isotope's tabulated quadrupole moment Q (Stone, IAEA, INDC(NDS)-0833, 2021). A site's number counts its element's sites in the structure's order.", "The gradients are those of the magnetic state, whose order, uneven filling of the orbitals or slight distortion can give a site a gradient or an asymmetry that the structure's symmetry forbids. Where it makes a site's atoms differ, the largest is given. An NQR line leaves out the hyperfine field of that order, which would split it.", "The remaining notes are on the crystal's structure and ground state.", "r²SCAN puts the magnetic metals Cr, Fe and Co too low in energy beside many of their compounds, so one that has been made can seem unstable, most of all where that element is among its competing phases.", "r²SCAN can give a metal moments that are too large, or that the real one lacks, and can choose the wrong order."], "caution": "The crystal's structure or ground state is in some doubt; see the notes after the results.", "structure": {"cell": {"a": 6.461, "c": 3.435}, "sites": [["Sc", "1a", 0, 0, 0], ["Co", "3j", 0.534, 0.466, 0], ["Co", "3k", 0.2003, 0.7997, 0.5], ["P", "1c", "1/3", "2/3", 0], ["P", "3k", 0.8135, 0.1865, 0.5]], "relaxed_in": "r²SCAN", "starting_structure": "a calculated one, made by putting other elements into a structure from the Materials Project or the Crystallography Open Database and relaxing it with the learned potential PET-OMat"}, "values": {"sites": {"Sc": {"Vzz_1e21_V_per_m2": -2.19, "asymmetry": 0.0, "Vzz_axis": "along c", "isotope": "45Sc", "quadrupole_coupling_size_MHz": 11.7, "highest_NQR_line_MHz": 2.5}, "Co1": {"Vzz_1e21_V_per_m2": 1.82, "asymmetry": 0.63, "isotope": "59Co", "quadrupole_coupling_size_MHz": 18.5, "highest_NQR_line_MHz": 3.8}, "Co2": {"Vzz_1e21_V_per_m2": -1.1, "asymmetry": 0.68, "isotope": "59Co", "quadrupole_coupling_size_MHz": 11.2, "highest_NQR_line_MHz": 2.28}, "P1": {"Vzz_1e21_V_per_m2": -1.13, "asymmetry": 0.0}, "P2": {"Vzz_1e21_V_per_m2": 2.51, "asymmetry": 0.71}}}, "ground_state": {"method": "r²SCAN", "program": "dft", "energy_above_hull_meV_per_atom": 22, "magnetic_order": "antiferromagnetic"}, "notes_on_the_results": {"notes": ["At Co1, Co2, P1 and P2, a coarser mesh of k-points may change the gradient by up to a quarter, or by 0.04 × 10²¹ V/m² where it is small.", "The remaining notes are on the crystal's structure and ground state.", "The ground state's bands, in r²SCAN, touch or overlap only slightly, and that functional can close a real gap."]}, "run_times": {"this_property": ["r²SCAN single point with electric field gradients (22 atoms, 10×10×10 k-mesh, spin-polarised): 6.5 min on 16 vCPUs (Intel Xeon).", "r²SCAN single point with electric field gradients on a coarser k-mesh as a check (22 atoms, 448 k-points, spin-polarised): 4.9 min on 4 vCPUs (Intel Xeon).", "Together these used 2.1 vCPU-hours."]}}